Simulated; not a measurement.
{"material": "amorphous SiO₂/largely crystalline HfO₂ with an oxide layer of 75% Ga and 25% Sn", "family": "dipole layers between amorphous silica and largely crystalline hafnia", "design": {"dopant": "Ga", "codopant": "Sn", "share": 25}, "added_cations_1e14_per_cm2": {"Ga": 5.44, "Sn": 1.81}, "method": "Learned potentials made this structure. NEP89 quenched the two films, and PET-MAD relaxed them, and then, with every mass set to 25 u, melted the middle of the stack at 5000 K, held it at 3200 K for 4.5 ps, cooled it to 1400 K in 9 ps and then to 100 K, and relaxed it. r²SCAN at 500 eV (PAW, Γ point, dipole correction) then relaxed it for up to 12 steps, towards 0.12 eV/Å. Atoms tagged 0 stayed where the potentials put them, and those tagged 2 moved as one body. The undoped stacks' and crystalline oxides' values were calculated beforehand in the DFT code, with the same PAW files. A threshold shift is the vacuum step of a blank, which is the same stack with a layer of HfO₂, less this stack's.", "check_against_measurements": "This method missed its check: for six elements, differences between mean shifts were 0.32 V off, where 0.25 was allowed and predicting no change gives 0.44. That supports a large change's direction, and not its size. The other quantities are unchecked. No measured shift was compared for Ga. No measured shift was compared for Sn.", "limits": "There is no silicon channel, gate metal or fixed charge, and the layer was put at the interface by hand. The potentials have no explicit long-range electrostatics. PET-MAD's energies favour large dipoles more than r²SCAN's do, so it probably exaggerates differences between layers. The slab's free faces can set its gap. The melt's height is fixed by an assumed volume for each oxide, which the added thickness mostly repeats.", "note": "This is one small glass. Its step scatters from glass to glass by 0.6 to 1.2 V, depending on the layer, so only the mean of many is a prediction. A state's shares are as the DFT code divides it among the atoms, and another division would give other shares.", "zero_of_the_shifts": "The blank only adds HfO₂ to HfO₂, which should shift nothing, yet its vacuum step lies 0.26 ± 0.05 V from that of the stack with no layer, for an unknown cause. So the zero of these shifts is unsure by about that much, and those from the blank were mostly more negative than the measured ones.", "threshold_shift_of_all_cells_V": {"mean": 0.078, "standard_error": 0.067, "cells": 119, "mean_from_the_stack_with_no_layer": 0.344}, "r2SCAN": {"vacuum_step_hafnia_less_silica_eV": -1.255, "slab_gap_eV": 3.342, "highest_filled_state_shares": {"Si": 0.0, "O": 0.95, "Hf": 0.05, "Ga": 0.0, "Sn": 0.0}, "lowest_empty_state_shares": {"Si": 0.02, "O": 0.58, "Hf": 0.08, "Ga": 0.17, "Sn": 0.15}, "threshold_shift_V": -0.141, "largest_force_left_eV_per_angstrom": 0.046, "dopants": {"Ga": {"effective_coordination_number": 3.98, "oxygen_bond_angstrom": 1.878, "share_of_its_oxygens_on_Si": 0.28, "share_of_its_oxygens_on_Hf": 0.67}, "Sn": {"effective_coordination_number": 4.91, "oxygen_bond_angstrom": 2.028, "share_of_its_oxygens_on_Si": 0.27, "share_of_its_oxygens_on_Hf": 0.64}}, "Si_O_Si_bridges": 43, "oxygens_on_one_Si": 10, "O_O_bonds": 0}, "structure_from_the_learned_potentials": {"cell_angstrom": [10.5, 10.5, 29.0], "elements": "Si O O Si O O O O O O O O O O Si O O O O Si O Si O Si O O O Si O O Si O Si Si O O O O O Si O O Si Si Si Si Si O O O O O O Si Si O O O Si Si Si Si O O O O O O Si Si O O O O Hf O O Hf Hf O O Hf O O O O O Hf Hf O O Hf Hf O O Hf O O O O O Hf O O O Hf Hf Hf O O Hf O O O Hf O O O O O O O O Hf O Hf Hf Hf Hf O O O O O O O O Hf Hf Hf Hf O O O O O Ga O Ga Sn Ga O O O O Sn O O Ga O Ga O Ga O O", "tags": "100111110011010010000000101011011001100100010100000110010011110011111001221221222221111112221121211121212221121212221122112211212111221212221111111111111111111111111", "positions_angstrom": [[5.642, 5.216, 10.032], [6.033, 1.217, 6.476], [3.886, 8.082, 8.792], [4.211, 4.474, 12.454], [0.517, 1.904, 11.882], [9.983, 7.404, 11.243], [10.487, 0.777, 9.419], [6.545, 3.898, 10.228], [4.447, 2.524, 8.202], [1.002, 2.716, 5.439], [3.477, 1.142, 15.269], [7.873, 2.175, 11.554], [8.086, 0.843, 8.161], [1.622, 7.765, 9.963], [3.244, 1.565, 8.732], [6.092, 9.52, 8.008], [3.048, 5.423, 13.052], [9.304, 9.105, 8.21], [6.905, 5.936, 6.204], [1.547, 9.244, 6.043], [5.449, 5.414, 8.455], [9.769, 4.477, 8.671], [0.288, 3.91, 7.571], [2.596, 6.413, 6.166], [6.541, 10.464, 12.378], [10.462, 9.365, 5.763], [8.393, 10.245, 10.559], [6.982, 0.121, 7.178], [5.551, 5.024, 13.315], [4.292, 4.854, 10.876], [2.14, 1.703, 6.054], [8.583, 4.88, 11.504], [1.648, 6.16, 13.189], [4.805, 9.402, 8.979], [7.857, 9.764, 6.11], [8.959, 3.295, 9.417], [1.69, 7.664, 12.593], [8.753, 5.523, 7.981], [1.642, 5.239, 5.568], [2.937, 10.352, 14.337], [5.622, 3.816, 6.303], [9.032, 7.354, 6.147], [8.516, 5.862, 6.417], [7.967, 0.581, 11.909], [4.952, 2.414, 6.652], [1.005, 0.93, 10.702], [9.152, 8.893, 6.575], [4.192, 6.049, 6.146], [2.104, 0.169, 5.502], [2.278, 7.878, 5.461], [9.487, 4.816, 5.556], [2.457, 1.533, 10.17], [0.993, 9.872, 11.299], [5.515, 5.344, 6.819], [2.284, 7.912, 8.543], [5.027, 9.478, 10.602], [2.138, 6.531, 7.721], [2.01, 1.713, 7.69], [9.104, 10.488, 9.114], [0.888, 8.267, 11.293], [9.963, 5.759, 11.281], [8.017, 3.52, 10.712], [3.814, 0.082, 8.57], [1.738, 9.137, 7.646], [0.057, 5.261, 9.858], [9.0, 0.492, 13.12], [6.325, 6.51, 10.752], [3.936, 10.349, 13.011], [5.179, 9.64, 12.205], [0.465, 4.179, 5.981], [3.65, 2.209, 5.704], [5.263, 8.144, 12.971], [7.317, 10.127, 23.495], [2.069, 3.116, 23.512], [7.334, 8.496, 19.44], [2.069, 10.121, 23.5], [4.512, 6.613, 23.561], [1.555, 8.314, 19.432], [5.941, 3.116, 22.021], [9.756, 3.12, 23.558], [7.316, 3.124, 23.488], [0.696, 10.122, 22.028], [9.758, 6.623, 23.552], [0.403, 8.689, 15.502], [1.194, 5.503, 17.414], [2.252, 2.868, 17.991], [5.931, 5.415, 17.693], [1.781, 7.573, 16.214], [7.193, 4.949, 19.316], [2.068, 6.623, 23.511], [4.512, 3.111, 23.556], [0.698, 3.123, 22.037], [1.947, 4.671, 19.173], [9.385, 5.99, 15.994], [10.081, 4.871, 21.743], [5.573, 5.043, 15.726], [2.105, 8.369, 21.548], [0.876, 10.101, 19.938], [9.483, 0.969, 15.663], [6.025, 8.484, 17.878], [7.353, 8.371, 21.543], [9.942, 9.885, 16.794], [10.08, 8.372, 21.737], [8.433, 7.039, 13.326], [2.108, 4.874, 21.555], [8.611, 8.372, 23.125], [3.361, 1.364, 23.134], [7.534, 1.271, 19.254], [0.836, 6.452, 19.864], [7.355, 4.879, 21.539], [0.848, 1.452, 19.036], [4.512, 10.114, 23.559], [8.44, 6.822, 19.178], [9.758, 10.122, 23.551], [8.608, 1.371, 23.122], [7.352, 1.372, 21.537], [1.199, 3.138, 15.129], [6.016, 6.736, 19.896], [10.08, 1.374, 21.738], [4.825, 1.364, 21.737], [6.336, 10.236, 19.932], [8.864, 4.439, 18.437], [4.83, 4.868, 21.746], [3.36, 8.363, 23.134], [6.576, 3.057, 19.704], [4.681, 6.936, 18.229], [8.608, 4.871, 23.126], [0.005, 1.623, 13.816], [5.942, 10.117, 22.026], [0.812, 3.252, 19.998], [7.053, 1.065, 17.214], [8.582, 9.729, 18.531], [2.105, 1.376, 21.549], [4.828, 8.365, 21.743], [1.086, 0.35, 17.414], [7.318, 6.622, 23.505], [8.232, 8.814, 16.084], [0.699, 6.622, 22.034], [5.947, 6.618, 22.031], [3.364, 4.864, 23.139], [7.85, 2.253, 15.559], [6.419, 6.826, 14.98], [2.937, 8.147, 18.051], [6.444, 1.825, 14.361], [4.104, 6.72, 16.152], [7.168, 4.025, 15.974], [10.488, 4.594, 15.17], [0.294, 8.009, 17.855], [4.716, 2.196, 14.308], [6.643, 6.632, 12.698], [8.309, 7.281, 15.124], [4.051, 2.926, 12.786], [3.036, 8.832, 15.012], [1.283, 6.099, 14.785], [3.616, 5.615, 19.206], [9.855, 6.118, 18.016], [9.314, 3.325, 14.433], [4.201, 3.563, 15.627], [4.88, 8.099, 14.986], [1.444, 0.287, 14.031], [2.612, 2.679, 16.198], [0.451, 5.305, 12.505], [6.705, 9.778, 16.661], [5.536, 9.717, 15.334], [9.428, 1.646, 18.879]]}, "structure_after_r2SCAN": {"cell_angstrom": [10.5, 10.5, 29.0], "elements": "Si O O Si O O O O O O O O O O Si O O O O Si O Si O Si O O O Si O O Si O Si Si O O O O O Si O O Si Si Si Si Si O O O O O O Si Si O O O Si Si Si Si O O O O O O Si Si O O O O Hf O O Hf Hf O O Hf O O O O O Hf Hf O O Hf Hf O O Hf O O O O O Hf O O O Hf Hf Hf O O Hf O O O Hf O O O O O O O O Hf O Hf Hf Hf Hf O O O O O O O O Hf Hf Hf Hf O O O O O Ga O Ga Sn Ga O O O O Sn O O Ga O Ga O Ga O O", "tags": "100111110011010010000000101011011001100100010100000110010011110011111001221221222221111112221121211121212221121212221122112211212111221212221111111111111111111111111", "positions_angstrom": [[5.684, 5.235, 10.017], [6.033, 1.217, 6.476], [3.886, 8.082, 8.792], [4.248, 4.524, 12.405], [0.5, 1.959, 11.795], [9.99, 7.421, 11.202], [10.502, 0.798, 9.357], [6.565, 3.907, 10.235], [4.447, 2.524, 8.202], [1.002, 2.716, 5.439], [3.561, 1.181, 15.191], [7.884, 2.167, 11.529], [8.086, 0.843, 8.161], [1.628, 7.772, 9.962], [3.244, 1.565, 8.732], [6.092, 9.52, 8.008], [3.119, 5.515, 12.987], [9.304, 9.105, 8.21], [6.905, 5.936, 6.204], [1.547, 9.244, 6.043], [5.449, 5.414, 8.455], [9.769, 4.477, 8.671], [0.288, 3.91, 7.571], [2.596, 6.413, 6.166], [6.629, 10.424, 12.359], [10.462, 9.365, 5.763], [8.461, 10.241, 10.554], [6.982, 0.121, 7.178], [5.61, 5.04, 13.255], [4.32, 4.906, 10.834], [2.14, 1.703, 6.054], [8.616, 4.873, 11.506], [1.706, 6.216, 13.128], [4.805, 9.402, 8.979], [7.857, 9.764, 6.11], [8.967, 3.29, 9.407], [1.696, 7.726, 12.562], [8.753, 5.523, 7.981], [1.642, 5.239, 5.568], [3.024, 10.393, 14.262], [5.622, 3.816, 6.303], [9.032, 7.354, 6.147], [8.516, 5.862, 6.417], [8.029, 0.585, 11.893], [4.952, 2.414, 6.652], [1.003, 0.956, 10.646], [9.152, 8.893, 6.575], [4.192, 6.049, 6.146], [2.104, 0.169, 5.502], [2.278, 7.878, 5.461], [9.487, 4.816, 5.556], [2.47, 1.547, 10.167], [0.974, 9.907, 11.257], [5.515, 5.344, 6.819], [2.284, 7.912, 8.543], [5.081, 9.488, 10.578], [2.138, 6.531, 7.721], [2.01, 1.713, 7.69], [9.122, 10.494, 9.092], [0.878, 8.304, 11.265], [9.98, 5.777, 11.267], [8.038, 3.52, 10.707], [3.814, 0.082, 8.57], [1.738, 9.137, 7.646], [0.066, 5.262, 9.849], [9.058, 0.532, 13.109], [6.4, 6.524, 10.709], [4.015, 10.392, 12.936], [5.251, 9.646, 12.169], [0.465, 4.179, 5.981], [3.65, 2.209, 5.704], [5.323, 8.145, 12.91], [7.512, 10.249, 23.352], [2.264, 3.238, 23.369], [7.508, 8.611, 19.298], [2.264, 10.243, 23.357], [4.707, 6.735, 23.418], [1.73, 8.437, 19.306], [6.136, 3.238, 21.878], [9.951, 3.242, 23.415], [7.511, 3.246, 23.345], [0.891, 10.244, 21.885], [9.953, 6.746, 23.409], [0.555, 8.73, 15.403], [1.386, 5.646, 17.318], [2.41, 2.984, 17.884], [6.076, 5.503, 17.576], [1.926, 7.613, 16.135], [7.356, 5.062, 19.179], [2.263, 6.746, 23.368], [4.707, 3.233, 23.413], [0.893, 3.245, 21.894], [2.132, 4.788, 19.062], [9.504, 6.034, 15.899], [10.276, 4.993, 21.6], [5.681, 5.068, 15.634], [2.3, 8.491, 21.406], [1.066, 10.227, 19.789], [9.586, 1.045, 15.569], [6.189, 8.578, 17.744], [7.548, 8.493, 21.4], [10.1, 9.958, 16.668], [10.274, 8.494, 21.594], [8.523, 7.036, 13.238], [2.303, 4.996, 21.412], [8.806, 8.494, 22.982], [3.556, 1.486, 22.991], [7.67, 1.397, 19.106], [1.013, 6.569, 19.74], [7.55, 5.001, 21.396], [0.989, 1.583, 18.905], [4.706, 10.236, 23.416], [8.604, 6.932, 19.031], [9.953, 10.244, 23.408], [8.803, 1.493, 22.979], [7.546, 1.494, 21.394], [1.272, 3.186, 15.037], [6.197, 6.86, 19.757], [10.275, 1.497, 21.595], [5.02, 1.487, 21.594], [6.51, 10.347, 19.793], [9.034, 4.544, 18.335], [5.025, 4.99, 21.603], [3.555, 8.485, 22.991], [6.722, 3.175, 19.562], [4.847, 7.039, 18.113], [8.803, 4.993, 22.983], [0.099, 1.673, 13.742], [6.137, 10.239, 21.883], [0.959, 3.386, 19.86], [7.161, 1.149, 17.072], [8.748, 9.833, 18.374], [2.3, 1.498, 21.406], [5.023, 8.487, 21.6], [1.214, 0.518, 17.25], [7.513, 6.745, 23.362], [8.38, 8.88, 15.949], [0.894, 6.744, 21.891], [6.142, 6.74, 21.888], [3.558, 4.987, 22.996], [7.926, 2.29, 15.394], [6.541, 6.853, 14.892], [3.112, 8.251, 17.942], [6.498, 1.889, 14.214], [4.226, 6.768, 16.054], [7.267, 4.042, 15.888], [10.563, 4.648, 15.015], [0.452, 8.12, 17.759], [4.77, 2.246, 14.209], [6.721, 6.642, 12.645], [8.431, 7.321, 15.032], [4.047, 2.978, 12.719], [3.158, 8.885, 14.935], [1.379, 6.134, 14.723], [3.798, 5.732, 19.109], [10.033, 6.21, 17.906], [9.39, 3.385, 14.293], [4.283, 3.618, 15.528], [4.996, 8.146, 14.912], [1.539, 0.337, 13.933], [2.695, 2.716, 16.098], [0.5, 5.342, 12.477], [6.857, 9.858, 16.515], [5.674, 9.762, 15.206], [9.561, 1.768, 18.762]]}, "run_times": ["melt and quench of 2 cells with the learned potential PET-MAD, 64 runs (165 atoms): 4,170 to 7,216 s each on 4 vCPUs (AMD EPYC).", "r²SCAN relaxation, 128 runs (165 atoms): 129 to 1,462 s each on 16 vCPUs (AMD EPYC, Intel Xeon).", "HSE06 single point, 4 runs (165 atoms): 573 to 1,313 s each on 16 vCPUs (AMD EPYC, Intel Xeon)."]}